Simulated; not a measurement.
{"formula": "Mn2ZnN", "space_group": "Cmcm", "property": "altermagnetism and spin splitting", "method": {"name": "r²SCAN", "program": "dft", "known_error": "Its classing of a given order agreed with a second analysis for all 137 antiferromagnets in our tests, so it is as sure as the calculated order and structure."}, "notes": ["The remaining notes are on the crystal's structure and ground state.", "r²SCAN can give a metal moments that are too large, or that the real one lacks, and can choose the wrong order.", "r²SCAN's large moments on Mn made several metals' volumes over 5% too large in our tests."], "values": {"is_altermagnet": false, "largest_spin_moment_within_a_sphere_μB": 3.05, "best_other_order_less_best_altermagnet_meV_per_magnetic_atom": -233}, "structure": {"cell": {"a": 2.997, "b": 4.801, "c": 13.096}, "sites": [["Mn", "8f", 0, 0.3342, 0.0876], ["Zn", "4c", 0, 0.68, 0.25], ["N", "4a", 0, 0, 0]], "relaxed_in": "r²SCAN", "starting_structure": "a calculated one from the Open Quantum Materials Database"}, "ground_state": {"method": "r²SCAN", "program": "dft", "energy_above_hull_meV_per_atom": 16, "magnetic_order": "antiferromagnetic"}, "notes_on_the_results": {"notes": ["In the calculated order, spins are opposed in all of the Mn–Mn pairs at 2.79 Å and in all at 2.83 Å. The real crystal's pattern can be another.", "It isn't an altermagnet, since a translation takes one spin's atoms to the other's, which makes the two spins' bands the same at every k-point. Of the orders that were searched, the best altermagnet lies 233 meV per Mn higher. That compares the best order of each sort on the structure and k-points of the search's rougher runs, and so leaves out what each gains by relaxing.", "The remaining notes are on the crystal's structure and ground state.", "The crystal's relaxation began in space group P6_3/mmc with 8 atoms in the primitive cell, and didn't keep that symmetry."]}}